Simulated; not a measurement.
{"formula": "Mg4Rh2PdAu", "space_group": "R-3m", "property": "orbital make-up of the electronic states", "method": {"name": "r²SCAN, with Löwdin's projections of the states", "program": "our DFT code", "known_error": "In our tests on 61 crystals, our DFT code and VASP agreed within 0.05 eV on a centre and 1 point on a share nine times in ten, but another choice of orbitals often changes a share by 10 to 60% of itself, and typically moves a centre by 0.1 eV, or by 0.3 for an early metal's d and 0.7 for a metal's p."}, "notes": ["Our DFT code projects the states on free atoms' orbitals, made orthogonal by Löwdin's method, and our own script averages over energy, so counts and shares are approximate.", "A shell's centre is the mean energy of the middle 80% of its filled states, over all its element's atoms, and its marks are the means around their 10% and 90% points. Its count includes its share of the bonds, so a formally empty shell has one too.", "Energies are from the Fermi level, and states are counted down to −12 eV. A shell may have gaps between its marks, so its centre is a mean and needn't be a level. Weight in a distant band can pull a mark far out, and the centre too.", "Densities of states are of both spins, and are converged to about 5%, except beside narrow peaks and in dips. Those at the Fermi level are averaged over about 0.1 eV, so beside a steep edge they take in its tail.", "These states are calculated without spin–orbit coupling, which would split Au 5d."], "caution": "Some of these results are doubtful; see the notes after them.", "structure": {"cell": {"a": 4.431, "c": 21.706}, "sites": [["Mg", "6c", 0, 0, 0.123], ["Mg", "6c", 0, 0, 0.3731], ["Rh", "6c", 0, 0, 0.2489], ["Pd", "3a", 0, 0, 0], ["Au", "3b", 0, 0, 0.5]], "relaxed_in": "r²SCAN", "starting_structure": "a calculated one from the Alexandria database"}, "values": {"filled_shells": {"Rh 4d": {"electrons_per_atom": 9.0, "centre_eV": -2.09, "lower_mark_eV": -3.9, "upper_mark_eV": -1.2}, "Pd 4d": {"electrons_per_atom": 9.6, "centre_eV": -3.42, "lower_mark_eV": -4.2, "upper_mark_eV": -1.9}, "Au 5d": {"electrons_per_atom": 9.8, "centre_eV": -5.48, "lower_mark_eV": -5.9, "upper_mark_eV": -4.0}}, "states_at_the_fermi_level_per_eV_per_atom": 0.18, "mean_states_per_eV_per_atom_in_ranges_from_the_fermi_level": {"−1.5 to 0 eV": 0.43, "−0.3 to 0 eV": 0.16, "0 to 0.3 eV": 0.26, "0 to 1.5 eV": 0.34}, "shares_at_the_fermi_level_percent": {"Rh 4d": 26, "Pd 4d": 5, "Au 5d": 2, "the rest": 67}, "states_at_the_fermi_level_per_eV_per_atom_of_its_element": {"Rh 4d": 0.19, "Pd 4d": 0.067, "Au 5d": 0.024}}, "ground_state": {"method": "r²SCAN", "program": "our DFT code", "energy_above_hull_meV_per_atom": 8, "magnetic_order": "none"}, "notes_on_the_results": {"notes": ["Within 1.5 eV of the Fermi level the density of states, per eV and atom and averaged over about 0.1 eV, is highest (1.09) at the lower end of that range. Within 1.5 eV of the Fermi level it is lowest (0.16) at −0.10 eV.", "The rest of the states lies in shells that aren't named, such as most elements' outer s, or in no orbital, as between the atoms. At the Fermi level it is so large that the named shells are a poor description. Most metals' empty p shells aren't projected on, so their neighbours' counts and shares take in part of that weight."]}, "run_times": {"this_property": ["Our DFT code, r²SCAN single point with density of states (8 atoms, 9×9×9 k-mesh, 17×17×17 k-mesh for the density of states): 25 s on 16 vCPUs (AMD EPYC)."]}}